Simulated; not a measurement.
{"formula": "Sr2YPt4Sn3", "space_group": "P-4m2", "property": "plasma frequency and Fermi velocity", "method": {"name": "r²SCAN", "program": "The DFT code and BoltzTraP2 26.3.1", "known_error": "In our tests on 28 metals, its plasma frequencies missed the measured ones by 13% in the median and were mostly too high, most of all in the magnets Fe and FeSn, at 1.7 and 2.6 times the measured."}, "notes": ["BoltzTraP2 interpolated the bands from 228 irreducible k-points. The sums over the Fermi surface are at 300 K, without spin–orbit coupling. The plasma frequency is Drude's, unscreened. All electrons are taken to have one mean free path λ, which isn't calculated. Correlations that make electrons heavier are left out."], "values": {"plasma_frequency_eV": 3.43, "rms_fermi_velocity_1e5_m_per_s": 5.15, "resistivity_times_mean_free_path_1e-16_ohm_m2": 22.3, "lowest_plasma_frequency_eV": 2.33, "highest_plasma_frequency_eV": 3.87, "resistivity_times_mean_free_path_along_best_axis_1e-16_ohm_m2": 17.4, "resistivity_times_mean_free_path_along_worst_axis_1e-16_ohm_m2": 51.2}, "structure": {"cell": {"a": 4.645, "c": 11.096}, "sites": [["Sr", "2g", 0, 0.5, 0.2706], ["Y", "1a", 0, 0, 0], ["Pt", "1c", 0.5, 0.5, 0.5], ["Pt", "1d", 0, 0, 0.5], ["Pt", "2g", 0, 0.5, 0.8571], ["Sn", "1b", 0.5, 0.5, 0], ["Sn", "2g", 0, 0.5, 0.6203]], "relaxed_in": "r²SCAN", "starting_structure": "a calculated one from the Alexandria database"}, "ground_state": {"method": "r²SCAN", "program": "dft", "energy_above_hull_meV_per_atom": 55, "magnetic_order": "none"}, "notes_on_the_results": {"notes": ["The plasma frequency is 3.87 eV in the ab plane and 2.33 along c, with a root mean square of 3.43. On their own k-mesh, these sums have 0.41 states per eV and atom at the Fermi level.", "The resistivity times λ is 17.4 × 10⁻¹⁶ Ω m² in the ab plane and 51.2 along c, with a harmonic mean of 22.3."]}, "run_times": {"this_property": ["r²SCAN single point with band energies (10 atoms, 196 k-points, bands at 40 k-points): 36 s on 4 vCPUs (AMD EPYC).", "r²SCAN single point with band energies, 4 runs (10 atoms, 196 k-points): from 15 s (bands at 93 k-points) to 40 s (bands at 320 k-points) on 16 vCPUs (AMD EPYC), summing to 1.9 min.", "BoltzTraP2, band interpolation and Boltzmann transport, 3 runs (10 atoms, 6 bands): from 3 s (93 irreducible k-points) to 4 s (228 irreducible k-points) on 4 vCPUs (AMD EPYC), summing to 11 s.", "Together these used 33 vCPU-minutes."]}}